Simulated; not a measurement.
{"formula": "C2H4AgN5O5", "space_group": "Cc", "property": "piezoelectric response", "method": {"name": "r²SCAN+rVV10, from the Berry phases and stresses of strained cells, the Born charges and the vibrations at Γ, at 0 K, with the response to a field in r²SCAN", "program": "dft", "known_error": "In our tests of r²SCAN on three crystals like wurtzite, d₃₃ was 2 to 20% from the measured one, and a soft crystal's coefficients, or those whose electrons' and atoms' parts largely cancel, can be much further off."}, "notes": ["The H nuclei's zero-point motion is left out, and can change the response greatly where a hydrogen bond is short or a group of atoms turns easily.", "The coefficients are the independent ones of one domain, in Voigt's notation, with x along a and y in the plane of a and b. e is for a held strain, and d for a free crystal. Both change sign in the inverted crystal.", "The remaining notes are on the crystal's structure and ground state.", "r²SCAN+rVV10 puts Cu's and Ag's filled d levels too high, so such a compound's gap is typically 0.6 to 1.1 eV too narrow, and can close."], "caution": "Some of these results are doubtful; see the notes after them.", "values": {"largest_longitudinal_e_C_per_m2": 0.37, "largest_longitudinal_d_pC_per_N": null, "largest_shear_d_pC_per_N": null, "size_of_hydrostatic_d_pC_per_N": null, "largest_longitudinal_g_mV_m_per_N": 230, "largest_thickness_coupling_k2_percent": null, "largest_shear_thickness_coupling_k2_percent": null, "largest_clamped_film_e31f_C_per_m2": 0.24, "largest_harvesting_figure_GPa": 1.2, "e_C_per_m2": {"e11": 0.36, "e12": 0.22, "e13": 0.16, "e15": -0.03, "e24": -0.06, "e26": 0.15, "e31": -0.07, "e32": -0.21, "e33": -0.34, "e35": -0.02}, "d_pC_per_N": null, "elastic_constants_GPa": {"C11": 84.3, "C12": 33.2, "C13": 8.6, "C22": 30.9, "C23": 18.3, "C33": 33.7, "C44": 6.9, "C55": 11.3, "C66": 7.2, "C15": -6.1, "C25": -0.7, "C35": -0.6, "C46": 1.0}}, "structure": {"cell": {"a": 9.92, "b": 12.401, "c": 5.358, "beta": 91.79}, "sites": [["Ag", "4a", -0.0053, 0.0867, -0.0057], ["C", "4a", 0.0799, 0.3245, 0.7015], ["C", "4a", 0.187, 0.3999, 0.3729], ["O", "4a", 0.0647, 0.2827, 0.9048], ["O", "4a", 0.101, 0.106, 0.506], ["O", "4a", 0.2229, 0.0389, 0.0064], ["O", "4a", 0.2763, 0.425, 0.2306], ["O", "4a", 0.3197, 0.1181, 0.5049], ["N", "4a", 0.051, 0.4166, 0.3408], ["N", "4a", 0.203, 0.3495, 0.6004], ["N", "4a", 0.215, 0.0631, 0.5066], ["N", "4a", 0.3277, 0.3315, 0.7167], ["N", "4a", 0.4849, 0.1423, 0.0272], ["H", "4a", 0.0094, 0.4049, 0.1661], ["H", "4a", 0.3234, 0.3582, 0.8969], ["H", "4a", 0.3456, 0.2505, 0.7129], ["H", "4a", 0.3961, 0.1085, 0.0815]], "relaxed_in": "r²SCAN+rVV10", "starting_structure": "a measured one from the Crystallography Open Database"}, "ground_state": {"method": "r²SCAN+rVV10", "program": "dft", "energy_above_hull_meV_per_atom": 408, "magnetic_order": "none"}, "notes_on_the_results": {"notes": ["The longitudinal e is largest in size along (x, y, z) = (−0.94, 0.29, 0.21), at −0.37 C/m². Of that, −0.02 comes from the electrons with the atoms held, and −0.35 from the atoms' shifts, to which the vibration at 807 cm⁻¹ (41% N, 27% H, 17% C and 15% O, by kinetic energy) gives −0.22.", "The coupling k² of a plate's longitudinal thickness vibration is too unsure to count as a result, since a strain or a vibration is so soft that a small error in its stiffness would change it by more than a quarter. A shear thickness vibration's k² is too unsure to count as a result, since a small error in the forces would change it by more than a quarter.", "In a film that its substrate holds in the plane, the transverse coefficient e₃₁,f, which is the charge on its faces for a stretch in the plane, is up to 0.24 C/m² in size, with the film's normal along (x, y, z) = (−0.35, 0.93, 0.15). With that normal, e₃₁,f is +0.24 C/m² for a stretch along (x, y, z) = (0.90, 0.37, −0.23), against −0.05 for one across that. Of the +0.24, −0.08 comes from the electrons with the atoms held, and +0.32 from the atoms' shifts. The harvesting figure e₃₁,f²/ε is up to 1.2 GPa, with the normal along (x, y, z) = (−0.35, 0.93, 0.15), where the film's relative permittivity is 5.5.", "The strain coefficients d are too unsure to count one by one, since together they would change by more than a quarter with C₁₁, C₂₂, … C₆₆ each 1 GPa stiffer and the vibrations stiffer by their likely error. Most of that change comes from the vibrations, the lowest of which is at 32 cm⁻¹. So stiffened, the largest longitudinal d would be 8.4 pC/N and the largest shear coefficient would be 16.7 pC/N. A plate's largest voltage coefficient g is less sensitive, and is 230 mV m/N in size, with the field along (x, y, z) = (−0.50, 0.80, 0.33). The hydrostatic coefficient is too unsure to count as a result, since a small error in the forces would change it by more than a quarter.", "Those oversensitive figures came out as follows: the longitudinal k² 6.6%, the shear k² 7.1%, the largest longitudinal d 11.9 pC/N, the largest shear coefficient 25.6 pC/N and the hydrostatic coefficient 13.2 pC/N.", "The remaining notes are on the crystal's structure and ground state.", "Its volume ends 6% smaller than in the measured structure from which it began. The calculation leaves out thermal and zero-point expansion."]}, "run_times": {"this_property": ["r²SCAN+rVV10 finite-difference Γ-point phonons with their ground state (34 atoms, 30 k-points): 15 min on 16 vCPUs (Intel Xeon).", "r²SCAN DFPT permittivity and Born charges with their ground state (34 atoms, 30 k-points, further k-points of its own for the field's response): 42 s on 16 vCPUs (Intel Xeon).", "r²SCAN+rVV10 single point with Berry-phase polarisation, 9 runs (34 atoms, 80 k-points): 17 to 34 s each on 16 vCPUs (Intel Xeon), summing to 3.6 min.", "Together these used 5.3 vCPU-hours."]}}